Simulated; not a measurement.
{"formula": "Cs3PbNp3S8", "space_group": "R-3m", "property": "plasma frequency and Fermi velocity", "method": {"name": "r²SCAN+rVV10", "program": "The DFT code and BoltzTraP2 26.3.1", "known_error": "In our tests on 28 metals, its plasma frequencies missed the measured ones by 13% in the median and were mostly too high, most of all in the magnets Fe and FeSn, at 1.7 and 2.6 times the measured."}, "notes": ["BoltzTraP2 interpolated the bands from 366 irreducible k-points. The sums over the Fermi surface are at 300 K, without spin–orbit coupling. The plasma frequency is Drude's, unscreened. All electrons are taken to have one mean free path λ, which isn't calculated. Correlations that make electrons heavier are left out.", "In reality an actinide's 5f bands are much changed by spin–orbit coupling and by correlation, which are left out, so these figures are only a rough guide wherever those bands reach the Fermi level.", "These are the figures of the magnetic order that is given, and can change much with that order.", "The remaining notes are on the crystal's structure and ground state.", "A partly filled 5f shell has several states in r²SCAN, and a calculation can end in one that is up to 0.1 eV per atom above the lowest, with another gap and another ranking of the magnetic orders.", "The ground state's moments on neptunium are the spins alone, without the orbital moments that spin–orbit coupling brings. The real moments on neptunium, and their order, may be quite different, or they may vanish.", "r²SCAN puts the filled 5f levels of neptunium too high and the empty ones too low, which can close a gap, and then makes its magnetic order unreliable.", "The ground state's two gaps alone don't show whether spin–orbit coupling has inverted the bands.", "r²SCAN+rVV10 can give a metal moments that are too large, or that the real one lacks, and can choose the wrong order."], "caution": "Some of these results are doubtful; see the notes after them.", "values": {"plasma_frequency_eV": 0.49, "rms_fermi_velocity_1e5_m_per_s": 1.0, "resistivity_times_mean_free_path_1e-16_ohm_m2": 220, "lowest_plasma_frequency_eV": 0.03, "highest_plasma_frequency_eV": 0.6, "resistivity_times_mean_free_path_along_best_axis_1e-16_ohm_m2": 147, "resistivity_times_mean_free_path_along_worst_axis_1e-16_ohm_m2": null, "spin_polarisation_of_current_percent": 100}, "structure": {"cell": {"a": 8.255, "c": 23.995}, "sites": [["Cs", "9d", 0.5, 0, 0.5], ["Pb", "3a", 0, 0, 0], ["Np", "9e", 0.5, 0, 0], ["S", "6c", 0, 0, 0.2723], ["S", "18h", 0.1551, 0.8449, 0.6058]], "relaxed_in": "r²SCAN+rVV10", "starting_structure": "a calculated one from the Alexandria database"}, "ground_state": {"method": "r²SCAN+rVV10", "program": "dft", "energy_above_hull_meV_per_atom": 16, "magnetic_order": "ferromagnetic", "kind_of_order_is_decided_in_this_method": false}, "notes_on_the_results": {"notes": ["The plasma frequency is 0.60 eV in the ab plane and 0.03 along c, with a root mean square of 0.49.", "The resistivity times λ is 147 × 10⁻¹⁶ Ω m² in the ab plane and 38000 along c, with a harmonic mean of 220. A product of over 999 isn't given as a value, since it is only rough, and the k-mesh's noise can make it far too low.", "The mean plasma frequency is 0.49 eV for the majority spin and 0.00 eV for the minority spin, which add in squares. In these sums the two spins have 0.29 and 0.00 states per eV and atom. With one relaxation time, the current's spin polarisation is 100%, in favour of the majority spin.", "A plasma frequency under 0.2 eV may be mostly the k-mesh's noise.", "In this method it has few carriers, whose number rests on a slight overlap of the bands, so these figures are only rough.", "The remaining notes are on the crystal's structure and ground state.", "The magnetic order is undecided, since the lowest states are too close to rank with confidence.", "The gap depends on the order: in r²SCAN+rVV10 and on the same k-points, another state, with opposed spins and no net moment, has a gap of 0.37 eV."]}, "run_times": {"this_property": ["r²SCAN+rVV10 single point with band energies, 7 runs (15 atoms, 256 k-points, spin-polarised): from 2.4 min (bands at 28 k-points) to 6.3 min (bands at 320 k-points) on 16 vCPUs, summing to 31 min.", "BoltzTraP2, band interpolation and Boltzmann transport, 4 runs (15 atoms): from 2 s (3 bands, 28 irreducible k-points) to 3 s (4 bands, 366 irreducible k-points) on 4 vCPUs (AMD EPYC), summing to 9 s.", "Together these used 8.4 vCPU-hours."]}}